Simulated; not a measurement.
{"formula": "Cs4SnO4", "space_group": "P2_1/c", "property": "orbital make-up of the electronic states", "method": {"name": "r²SCAN+rVV10, with Löwdin's projections of the states", "program": "our DFT code", "known_error": "In our tests on 61 crystals, our DFT code and VASP agreed within 0.05 eV on a centre and 1 point on a share nine times in ten, but another choice of orbitals often changes a share by 10 to 60% of itself, and typically moves a centre by 0.1 eV, or by 0.3 for an early metal's d and 0.7 for a metal's p."}, "notes": ["Our DFT code projects the states on free atoms' orbitals, made orthogonal by Löwdin's method, and our own script averages over energy, so counts and shares are approximate.", "A shell's centre is the mean energy of the middle 80% of its filled states, over all its element's atoms, and its marks are the means around their 10% and 90% points. Its count includes its share of the bonds, so a formally empty shell has one too.", "What a shell has below the lowest energy that is counted, as in the 2s bands of N, O and F, is left out, so its count can be short.", "Energies are from the valence-band top, and states are counted down to −12 eV, or −17 for Cs 5p and Sn 5s. A shell may have gaps between its marks, so its centre is a mean and needn't be a level. Weight in a distant band can pull a mark far out, and the centre too.", "The shares of the highest filled and the lowest empty state are means over any states that are degenerate with them. Those within 0.3 eV can differ, since a flatter band nearby can outweigh that state.", "The empty d shell of Cs isn't projected on, so the other atoms' shares take in part of that weight.", "These states are calculated without spin–orbit coupling, which would split Cs 5p and Sn 5p.", "The remaining notes are on the crystal's structure and ground state.", "The gap in r²SCAN+rVV10 is typically 20 to 30% too narrow, by our tests."], "caution": "Some of these results are doubtful; see the notes after them.", "structure": {"cell": {"a": 11.756, "b": 7.211, "c": 11.526, "beta": 111.82}, "sites": [["Cs", "4e", 0.068, 0.078, 0.2108], ["Cs", "4e", 0.1549, 0.6171, 0.0744], ["Cs", "4e", 0.3753, 0.6722, 0.8933], ["Cs", "4e", 0.4184, 0.1767, 0.7869], ["Sn", "4e", 0.2387, 0.1208, 0.9885], ["O", "4e", 0.0812, 0.2251, 0.9802], ["O", "4e", 0.2068, 0.5171, 0.3315], ["O", "4e", 0.3166, 0.5368, 0.6379], ["O", "4e", 0.3508, 0.1692, 0.5005]], "relaxed_in": "r²SCAN+rVV10", "starting_structure": "a measured one from the Crystallography Open Database"}, "values": {"filled_shells": {"Cs 5p": {"electrons_per_atom": 5.9, "centre_eV": -7.45, "lower_mark_eV": -8.2, "upper_mark_eV": -6.8}, "Sn 5s": {"electrons_per_atom": 0.8, "centre_eV": -6.08, "lower_mark_eV": -17.0, "upper_mark_eV": -4.5}, "Sn 5p": {"electrons_per_atom": 1.1, "centre_eV": -1.98, "lower_mark_eV": -4.4, "upper_mark_eV": -1.8}, "O 2p": {"electrons_per_atom": 5.2, "centre_eV": -0.79, "lower_mark_eV": -2.9, "upper_mark_eV": -0.1}}, "shares_within_0.3_eV_of_the_valence_band_top_percent": {"O 2p": 93, "the rest": 6}, "shares_within_0.3_eV_of_the_conduction_band_bottom_percent": {"O 2p": 10, "Sn 5s": 4, "the rest": 85}, "shares_of_the_highest_filled_state_percent": {"O 2p": 95, "the rest": 5}, "shares_of_the_lowest_empty_state_percent": {"O 2p": 8, "Sn 5s": 4, "the rest": 88}}, "ground_state": {"method": "r²SCAN+rVV10", "program": "our DFT code", "energy_above_hull_meV_per_atom": 0, "magnetic_order": "none"}, "notes_on_the_results": {"notes": ["The highest energy at which Cs 5p holds most of the states is −6.68 eV, and the next band begins 1.95 eV above that.", "The rest of the states lies in shells that aren't named, such as most elements' outer s, or in no orbital, as between the atoms. At the conduction-band bottom it is so large that the named shells are a poor description. Most metals' empty p shells aren't projected on, so their neighbours' counts and shares take in part of that weight.", "The remaining notes are on the crystal's structure and ground state.", "An estimate puts this formula's other structure higher. It rests on a stored DFT result in our DFT code's r²SCAN, shifted by a fit to the scale of our DFT code's r²SCAN+rVV10. Only the shift depends on a structure that a learned potential relaxed."]}, "run_times": {"this_property": ["Our DFT code, r²SCAN+rVV10 single point with density of states (36 atoms, 36 k-points, 240-point k-mesh for the density of states): 5.3 min on 16 vCPUs (AMD EPYC)."]}}